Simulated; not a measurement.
{"formula": "CsVP2S7", "space_group": "C2", "property": "altermagnetism and spin splitting", "method": {"name": "r²SCAN", "program": "dft", "known_error": "Its classing of a given order agreed with a second analysis for all 137 antiferromagnets in our tests, so it is as sure as the calculated order and structure."}, "notes": ["In the calculated order, spins are opposed in all of the V–V pairs at 6.49 Å and in none at 6.94 Å. The real crystal's pattern can be another.", "The remaining notes are on the crystal's structure and ground state.", "r²SCAN can choose the wrong magnetic order, or give one to a crystal that really has none."], "caution": "The crystal's structure or ground state is in some doubt; see the notes after the results.", "structure": {"cell": {"a": 8.649, "b": 9.667, "c": 6.937, "beta": 97.58}, "sites": [["Cs", "2a", 0, 0, 0], ["V", "2b", 0, 0.6051, 0.5], ["P", "4c", 0.1977, 0.2492, 0.5785], ["S", "2b", 0, 0.1166, 0.5], ["S", "4c", 0.132, 0.4215, 0.7095], ["S", "4c", 0.1614, 0.6317, 0.2326], ["S", "4c", 0.1895, 0.7666, 0.6596]], "relaxed_in": "r²SCAN", "starting_structure": "a measured one from the Crystallography Open Database"}, "values": {"is_altermagnet": false, "largest_spin_moment_within_a_sphere_μB": 1.7}, "ground_state": {"method": "r²SCAN", "program": "dft", "energy_above_hull_meV_per_atom": 0, "magnetic_order": "antiferromagnetic"}, "notes_on_the_results": {"notes": ["It isn't an altermagnet, since a translation takes one spin's atoms to the other's, which makes the two spins' bands the same at every k-point. None of the orders that were searched is one.", "The remaining notes are on the crystal's structure and ground state.", "Its volume ends 5% larger than in the measured structure from which it began, which is beyond the usual error.", "Without a U, the gap in r²SCAN of a compound with moments on an open d shell can be several times too narrow."]}}